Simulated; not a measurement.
{"title": "Dissociative adsorption, on bare Al(111): Si₂H₆ dissociates at its bond to SiH₃", "sort": "dissociative adsorption", "process": "Steps of this sort occur in chemical vapour and atomic layer deposition. These molecules and this surface are one of many combinations that were calculated for comparison, and need not be a working process.", "equation": "Si₂H₆ → SiH₃* + SiH₃*", "notation": "A star marks what is bound to the surface. SiH₃ is silyl.", "surface": "bare Al(111)", "molecules": ["Si₂H₆, disilane"], "series": [{"series": "on several surfaces: Si₂H₆ dissociates at its bond to SiH₃", "what_changes": "the surface", "here": "bare Al(111)"}, {"series": "on bare Al(111): SiH₃L dissociates at its bond to L", "what_changes": "the ligand L", "here": "SiH₃"}], "method": {"slab": "The slab was cut from the bulk crystal, with 4 atomic layers. The lowest 2 are held at the bulk's places. The cell has r²SCAN+rVV10's own lattice constants. For this record DFT relaxed all but the 32 held atoms of the slab's 64 (Al₆₄), in a periodic cell of 11.28 by 11.28 Å at 120° (1.10 nm²) that is 27.5 Å high.", "dft": "Plane-wave PAW DFT in our DFT code, with a cutoff of 510 eV (around which the plane waves fade out), a 3×3 mesh of k-points centred on Γ, Gaussian smearing of 0.2 eV and a dipole correction. Each gas is one molecule in a box, at the same cutoff. Structures were converged on r²SCAN+rVV10's own forces, to 0.03 eV/Å unless a doubt says otherwise, by our optimiser, in which a learned potential only chooses the next point. Each energy is then a single point with a search for lower electronic states, magnetic ones included. The values in rev-vdW-DF2 and RPBE are such single points on r²SCAN+rVV10's structures, and not those methods' own minima or saddles. RPBE has no dispersion term, so can put a state that dispersion binds, as it does a large adsorbed molecule, far too high.", "search": "Paths were searched with the potential PET-MAD (PET-MAD-S 1.6, learned from r²SCAN without spin), with D3(BJ) added. From 3 choices of reacting atoms it relaxed 240 poses with the bonds half made, tried to climb from 48 of them to saddles, and drove the bonds from 78 other starts, and found 14 paths, repeats included. The choices were of these sorts: over one Al atom; with the molecule's Si brought to an Al atom bonded to nine Al, and its Si to an Al atom bonded to nine Al; with only the ligand brought to an Al atom bonded to nine Al. A second learned potential made 160 further searches for saddles and relaxed 200 poses of the adsorbed gas. The path that is given began as the second potential's proposal. 3 of the lowest paths were then tried in DFT. The record gives one that runs downhill from the gas if there is one, and otherwise the lowest, preferring those without side reactions. Each saddle has a negative curvature in DFT, and was followed down on both sides. A lower path, or another reaction altogether, may exist. Any barrier between the gas and the path's start wasn't searched for in DFT.", "zero_point_terms": "They are harmonic, from the vibrations of 9 atoms at and around the reacting bonds, with all the others held. Each is for r²SCAN+rVV10's own states, and needn't suit a method whose value is between others.", "warnings": "The optimiser's points go through the program's interface for dynamics, which can warn of a trajectory's energy whenever the search jumps to an unrelated structure. A real change of electronic state at a given structure shows against its single point, and is then listed as a doubt."}, "known_errors": ["This sort of step missed our check against measurements. Against 10 barriers from the gas to the dissociation of H₂, CH₄ and NH₃ on elemental metals, derived from experiments, r²SCAN+rVV10 was off by 0.34 eV on average (55% of their mean size), and too low in 9. Of 24 differences over 0.3 eV between those cases, r²SCAN+rVV10 had the right sign in 24, and was off by 0.26 eV (35%) on average. Most of the references are for a rigid face, where ours relaxes. That of H₂ on Ru is on the way in from the gas, where ours is a later saddle. No precursor was checked.", "In 97 random steps of this kind, searched with one potential, a second search with twice the tries found a path more than 0.1 eV lower, or one with no barrier, in 16, where barriers averaged 0.9 eV. Three slower ones hadn't ended, and neither search can find a mechanism that wasn't among its routes.", "On our structures, mostly of non-metals, VASP's single points repeated 133 of r²SCAN+rVV10's barriers to 0.008 eV on average (1% of their mean size), and 159 reaction energies to 0.012 eV (1%). A finer k-mesh moved such values by under 0.01 eV on average (under 1%), and by 0.17 eV at most.", "Energies are electronic ones, extrapolated to no smearing, with no zero-point, thermal or entropy terms and no spin–orbit coupling. They hold for this slab and coverage, and the slab's size wasn't varied for this case."], "doubts": ["Some of these results are doubtful; see the notes after them."], "reacting_bonds": {"site_and_mechanism": "with only the ligand brought to an Al atom bonded to nine Al", "bonds_to_break": ["Si65–Si69"], "pairs_that_the_search_drew_together": ["Si69–Al51"]}, "outcome": "One saddle was found on the path.", "values": [{"quantity": "barrier", "definition": "The energy of the saddle less that of the adsorbed complex. The path itself starts 0.08 eV above the latter, and no barrier between those two was calculated.", "eV": null}, {"quantity": "saddle's energy from the gas", "definition": "The energy of the saddle less that of the reactants apart. It's negative where the saddle lies below the gas's level.", "eV": null}, {"quantity": "reverse barrier, with further reactions", "definition": "The energy of the saddle less that of the path's end. It isn't that of the equation as written, since other bonds have changed too (in the path's end, Al55–Si69 and Si65–H72 formed, and Si69–H72 parted).", "eV": null}, {"quantity": "largest rise", "definition": "Each method's own largest rise from one state to a later one, between the reactants and the products, among the states that it calculated. In r²SCAN+rVV10 it's from the adsorbed complex to the saddle.", "eV": null}, {"quantity": "adsorption energy", "definition": "The energy of the adsorbed complex less that of the reactants apart. It's negative where the gas binds, before it reacts. Only places near the reacting sites were searched.", "eV": {"r²SCAN+rVV10": -0.29, "rev-vdW-DF2": -0.31, "RPBE": 0.14}, "agreement": "The slab's 2 methods with dispersion agree on the sign, and span 0.02 eV, or 7% of r²SCAN+rVV10's value. RPBE, without dispersion, has the opposite sign to r²SCAN+rVV10.", "zero_point_term_to_add_eV": {"r²SCAN+rVV10": 0.01}}, {"quantity": "reaction energy, with further reactions", "definition": "The energy of the path's end less that of the reactants apart. It's negative where the step releases energy. The product is the minimum in which this path ends, and may not be the lowest. It isn't that of the equation as written, since other bonds have changed too (in the path's end, Al55–Si69 and Si65–H72 formed, and Si69–H72 parted).", "eV": {"r²SCAN+rVV10": -0.14, "rev-vdW-DF2": -0.18, "RPBE": 0.41}, "agreement": "The slab's 2 methods with dispersion agree on the sign, and span 0.04 eV, or 29% of r²SCAN+rVV10's value. RPBE, without dispersion, has the opposite sign to r²SCAN+rVV10.", "zero_point_term_to_add_eV": {"r²SCAN+rVV10": -0.04}}, {"quantity": "reaction energy to the lowest product found", "definition": "The same equation's energy, to the lowest product of a separate search over sites and conformers, which a learned potential proposed and DFT relaxed. No path to that product was calculated. This case's series take this value. Its route or site, before it relaxed: with the molecule's Si brought to an Al atom bonded to nine Al, and its Si to an Al atom bonded to nine Al. In it Si65 is bonded to H66, H68, H67 and Al63; Si69 is bonded to H71, H70, H72 and Al49.", "eV": {"r²SCAN+rVV10": -0.35, "rev-vdW-DF2": -0.42, "RPBE": 0.24}, "agreement": "The slab's 2 methods with dispersion agree on the sign, and span 0.07 eV, or 20% of r²SCAN+rVV10's value. RPBE, without dispersion, has the opposite sign to r²SCAN+rVV10."}], "notes": ["No rate is given, since the barrier or the vibrations that were calculated don't support one."], "states": {"about": "All of these are r²SCAN+rVV10's, unless a key names another method. An atom's number is its place in the cell, and a bonded neighbour is any atom within about 1.3 times the sum of the covalent radii, which at a saddle can be a mere contact. Energies count from the surface before the step, with any arriving gas far away. An imaginary wavenumber is from DFT's curvature along a direction that the optimiser's model gave, so its size is a lower limit. Stiff vibrations are the harmonic ones above 1300 cm⁻¹, of the atoms around the reacting bonds alone. Bader's charges are left out where their basins were doubtful, and on a slab with covalent bonds between like atoms, where their signs can mislead. Löwdin's are on another scale, and are too positive by the electrons that their orbitals miss, as their mean shows. Where a molecule has no bound empty level, its LUMO is a state of its box. The dipole is the whole cell's, and is positive where its positive end is on top.", "in_order": [{"state": "the surface before the step", "is": "a minimum", "bonded_neighbours_Å": {"Al51": "9 Al at 2.82 to 2.83"}, "loewdin_charges_e": {"Al51": 0.05, "mean of all atoms": 0.05}, "work_function_eV": 4.14, "dipole_e_Å": 0.0}, {"state": "the arriving gas", "is": "a molecule of Si₂H₆", "lengths_Å": {"Si65–Si69": 2.33}, "stiff_vibrations_per_cm": [2207, 2215, 2216, 2216, 2226, 2226], "bonded_neighbours_Å": {"Si65": "H66 1.48, H67 1.48, H68 1.48, Si69 2.33", "Si69": "H72 1.48, H70 1.48, H71 1.48, Si65 2.33"}, "loewdin_charges_e": {"Si65": 0.4, "Si69": 0.4, "mean of all atoms": 0.05}, "homo_lumo_gap_eV": {"r²SCAN+rVV10": 7.19}}, {"state": "the adsorbed complex", "is": "a minimum off the path, the lowest that was found with the gas whole, which may lie at another site", "energy_eV": -0.29, "lengths_Å": {"Si65–Si69": 2.34, "H68–Al55": 2.87, "H71–Al51": 3.16}, "stiff_vibrations_per_cm": [2165, 2188, 2199, 2202, 2209, 2211], "bonded_neighbours_Å": {"Al51": "9 Al at 2.82 to 2.82", "Al55": "9 Al at 2.81 to 2.82", "Si65": "H67 1.49, H66 1.49, H68 1.49, Si69 2.34", "H68": "Si65 1.49", "Si69": "H70 1.49, H72 1.49, H71 1.49, Si65 2.34", "H71": "Si69 1.49"}, "loewdin_charges_e": {"Al51": 0.04, "Al55": 0.05, "Si65": 0.39, "H68": -0.09, "Si69": 0.38, "H71": -0.08, "mean of all atoms": 0.05}, "work_function_eV": 4.04, "dipole_e_Å": 0.06}, {"state": "the path's start", "is": "a minimum", "energy_eV": -0.21, "lengths_Å": {"Si65–Si69": 2.34, "Si69–Al51": 3.83}}, {"state": "the saddle", "is": "a saddle", "energy_eV": 1.03, "lengths_Å": {"Si65–Si69": 2.56, "Si69–Al51": 2.63}, "imaginary_wavenumber_per_cm": 425, "stiff_vibrations_per_cm": [2013, 2151, 2169, 2195, 2232, 2244], "bonded_neighbours_Å": {"Al51": "Si69 2.63, 9 Al at 2.83 to 2.86", "Si65": "H66 1.48, H68 1.48, H67 1.48, Si69 2.56", "Si69": "H71 1.49, H70 1.49, H72 1.52, Si65 2.56, Al51 2.63"}, "loewdin_charges_e": {"Al51": -0.04, "Si65": 0.57, "Si69": 0.27, "mean of all atoms": 0.05}, "work_function_eV": 3.78, "dipole_e_Å": 0.21}, {"state": "the path's end", "is": "a minimum", "energy_eV": -0.14, "lengths_Å": {"Si65–Si69": 4.28, "Si69–Al51": 2.47}, "stiff_vibrations_per_cm": [2108, 2120, 2211, 2219, 2234, 2238], "bonded_neighbours_Å": {"Al51": "Si69 2.47, 9 Al at 2.74 to 3.03", "Si65": "H67 1.48, H66 1.48, H68 1.48, H72 1.48", "Si69": "H71 1.50, H70 1.50, Al51 2.47, Al55 2.47"}, "loewdin_charges_e": {"Al51": 0.02, "Si65": 0.54, "Si69": 0.13, "mean of all atoms": 0.05}, "work_function_eV": 4.24, "dipole_e_Å": -0.06, "other_bonds_since_the_reactants": "Al55–Si69 and Si65–H72 formed, and Si69–H72 parted"}]}, "structures": {"about": "Positions in Å of the reacting groups and the atoms that hold them, with the vacuum along +z. The slab is periodic in its plane, so two bonded atoms may be printed a cell apart. The minima and saddles are r²SCAN+rVV10's.", "the path's start": "Al51 2.82 1.63 12.87; Al55 5.64 1.63 12.90; Si65 2.29 1.85 18.99; H66 1.04 1.15 19.37; H67 3.42 1.28 19.77; H68 2.16 3.29 19.33; Si69 2.66 1.62 16.69; H70 2.79 0.19 16.31; H71 3.90 2.33 16.27; H72 1.52 2.21 15.95", "the saddle": "Al51 2.82 1.63 12.94; Al55 5.66 1.62 12.89; Si65 1.96 2.10 17.91; H66 0.68 1.38 18.11; H67 2.97 1.60 18.88; H68 1.78 3.56 18.08; Si69 2.87 1.62 15.57; H70 2.81 0.29 16.24; H71 3.92 2.44 16.24; H72 1.55 2.29 15.94", "the path's end": "Al51 2.71 1.64 13.02; Al55 5.75 1.64 13.03; Si65 0.40 1.93 16.84; H66 -0.98 1.93 17.38; H67 1.37 1.83 17.96; H68 0.64 3.18 16.08; Si69 4.22 1.46 14.96; H70 4.22 0.20 15.77; H71 4.22 2.60 15.94; H72 0.58 0.77 15.93"}, "notes_on_the_results": {"doubts": ["By the path's end, Al55–Si69 and Si65–H72 formed, and Si69–H72 parted too. The equation doesn't show that, and the energies include it.", "Another proposed path, which might be lower, came to nothing in DFT. It reacted in another way first."]}, "run_times": ["search for the step's paths with the learned potential PET-MAD and D3(BJ), 2 runs (72 atoms): 5,374 to 5,909 s each on 16 vCPUs (AMD EPYC, Intel Xeon).", "first guesses at the step's saddles with the learned potential PET-MAD and D3(BJ), 2 runs (72 atoms): 167 to 382 s each on 16 vCPUs (AMD EPYC, Intel Xeon).", "searches for saddles and their ends with a learned potential, and not DFT, 6 runs (72 atoms): 6 to 152 s each on one shared H100.", "turning groups about their bonds, with no energies, 2 runs: 2 s each on 4 vCPUs (Intel Xeon).", "relaxations with a learned potential, and not DFT, 3 runs (72 atoms): 5 to 37 s each on one shared H100.", "checks of the proposed structures with the learned potential PET-MAD and D3(BJ), 3 runs (72 atoms): 17 to 112 s each on 8 vCPUs (AMD EPYC).", "r²SCAN+rVV10 relaxation in our DFT code, with the learned potential PET-MAD choosing the steps, 13 runs (64 to 72 atoms): 28 to 225 s each on 16 vCPUs (AMD EPYC, Intel Xeon).", "r²SCAN+rVV10 single point in our DFT code, with a search for lower electronic states, 16 runs (64 to 72 atoms): 114 to 399 s each on 16 vCPUs (AMD EPYC, Intel Xeon, Intel Xeon 6975P-C, Intel Xeon Platinum 8124M).", "r²SCAN+rVV10 relaxation of a molecule in our DFT code, with the learned potential PET-MAD choosing the steps (8 atoms): 28 s on 8 vCPUs (AMD EPYC).", "r²SCAN+rVV10 single point of a molecule in our DFT code, with a search for lower electronic states (8 atoms): 34 s on 8 vCPUs (AMD EPYC).", "r²SCAN+rVV10 search for saddles and their ends in our DFT code, with the learned potential PET-MAD choosing the steps, 2 runs (72 atoms): 4,774 to 11,003 s each on 16 vCPUs (AMD EPYC, Intel Xeon).", "search for the lowest product with the learned potential PET-MAD and D3(BJ) (72 atoms): 267 s on 16 vCPUs (AMD EPYC).", "rev-vdW-DF2 single point of a molecule in our DFT code, with a search for lower electronic states (8 atoms): 33 s on 8 vCPUs (Intel Xeon).", "RPBE single point of a molecule in our DFT code, with a search for lower electronic states (8 atoms): 13 s on 8 vCPUs (AMD EPYC).", "rev-vdW-DF2 single point in our DFT code, with a search for lower electronic states, 4 runs (64 to 72 atoms): 114 to 296 s each on 16 vCPUs (AMD EPYC, Intel Xeon, Intel Xeon 6975P-C).", "RPBE single point in our DFT code, with a search for lower electronic states, 4 runs (64 to 72 atoms): 92 to 127 s each on 16 vCPUs (AMD EPYC, Intel Xeon, Intel Xeon 6975P-C).", "r²SCAN+rVV10 force constants by finite differences in our DFT code, 7 runs (64 to 72 atoms): 80 to 988 s each on 16 vCPUs (AMD EPYC, Intel Xeon).", "r²SCAN+rVV10 force constants by finite differences in our DFT code (8 atoms): 283 s on 8 vCPUs (Intel Xeon).", "rev-vdW-DF2 single points on 3 structures in our DFT code, with a search for lower electronic states (72 atoms): 286 s on 16 vCPUs (AMD EPYC).", "RPBE single points on 3 structures in our DFT code, with a search for lower electronic states (72 atoms): 358 s on 16 vCPUs (Intel Xeon 6975P-C)."]}